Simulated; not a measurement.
{"formula": "C28H38Cl2Cu2N2P2PtS2", "space_group": "P-1", "property": "refractive index and optical absorption", "method": {"name": "r²SCAN+rVV10 by independent particles, moved to HSE06's gap, without excitons, local fields, phonons or spin–orbit coupling", "program": "dft", "known_error": "In our tests on 54 crystals with direct gaps over 1.2 eV, it missed the refractive index measured below the gap by 3% on average, while Abbe numbers were about a quarter too high, and absorption near the edge was often only half the measured."}, "notes": ["Local fields would lower the index and the absorption most for light polarised perpendicular to its chains. If p, d or f levels of Pt form a band edge, spin–orbit coupling mixes them, which can shrink the spread between polarisations.", "If this gap lies between the filled and the empty d levels of Pt, excitations within that shell can absorb light far below it.", "The onsets share the error of HSE06's gap. We have no test on such crystals, and in our tests on nine compounds of Pd, Pt or Ir without moments, none an oxide, fluoride or chloride, HSE06 missed the measured gap by 0.3 eV on average, either way.", "Coordinates of k are in the reciprocal axes of the conventional cell.", "The remaining notes are on the crystal's structure and ground state.", "r²SCAN binds monovalent Cu in halides too weakly against divalent Cu and the metal, by 0.3 to 0.5 eV for each Cu atom in our tests against measurement. So it makes the real CuCl, CuBr and CuI unstable, and halides with less Cu too stable.", "r²SCAN+rVV10 puts Cu's and Ag's filled d levels too high, so such a compound's gap is typically 0.6 to 1.1 eV too narrow, and can close."], "structure": {"cell": {"a": 9.071, "b": 9.464, "c": 9.82, "alpha": 102.41, "beta": 95.78, "gamma": 89.68}, "sites": [["N", "2i", 0.0304, 0.7204, 0.5352], ["H", "2i", 0.0287, 0.3588, 0.929], ["H", "2i", 0.0316, 0.6067, 0.8124], ["H", "2i", 0.0841, 0.6521, 0.2339], ["H", "2i", 0.1173, 0.1603, 0.6348], ["H", "2i", 0.1526, -0.0129, 0.6735], ["H", "2i", 0.1677, 0.0701, 0.3632], ["H", "2i", 0.1649, 0.6802, 0.0841], ["H", "2i", 0.1429, 0.486, 0.7016], ["H", "2i", 0.1771, 0.8959, 0.4065], ["H", "2i", 0.2179, 0.6561, 0.8014], ["H", "2i", 0.2296, 0.1438, 0.7916], ["H", "2i", 0.2228, 0.3694, 0.3982], ["H", "2i", 0.2842, 0.9355, 0.2765], ["H", "2i", 0.3403, 0.5923, 0.5383], ["H", "2i", 0.3327, 0.84, 0.6064], ["H", "2i", 0.4116, 0.4417, 0.036], ["H", "2i", 0.475, 0.329, 0.8249], ["H", "2i", 0.4877, 0.7568, 0.6836], ["H", "2i", 0.4935, 0.9442, 0.6824], ["Pt", "1a", 0, 0, 0], ["Cu", "2i", 0.3603, 0.0888, 0.0412], ["C", "2i", 0.0656, 0.6959, 0.1394], ["C", "2i", 0.0692, 0.6671, 0.6277], ["C", "2i", 0.1188, 0.5996, 0.7424], ["C", "2i", 0.1335, 0.1006, 0.7185], ["C", "2i", 0.1556, 0.1489, 0.0833], ["C", "2i", 0.1792, 0.9545, 0.3223], ["C", "2i", 0.2438, 0.2547, 0.1281], ["C", "2i", 0.2874, 0.436, 0.3486], ["C", "2i", 0.307, 0.3899, 0.2062], ["C", "2i", 0.3542, 0.5625, 0.4278], ["C", "2i", 0.3956, 0.4761, 0.1459], ["C", "2i", 0.4416, 0.648, 0.367], ["C", "2i", 0.4532, 0.8381, 0.6241], ["C", "2i", 0.4607, 0.6034, 0.2243], ["P", "2i", 0.0299, 0.888, 0.188], ["S", "2i", 0.4674, 0.1924, 0.54], ["Cl", "2i", 0.3998, 0.8472, 0.9771]], "relaxed_in": "r²SCAN+rVV10", "starting_structure": "a measured one from the Crystallography Open Database"}, "values": {"refractive_index_at_long_wavelengths": 1.85, "electronic_permittivity": 3.43, "refractive_index_at_589_nm": 1.94, "refractive_index_at_589_nm_by_polarisation": {"at 43° from a": 1.75, "at 23° from c": 1.85, "at 41° from b": 2.18}, "birefringence_at_long_wavelengths": 0.322, "birefringence_at_589_nm": 0.428, "abbe_number": 11, "onset_of_direct_absorption_at_1_per_μm_eV": 3.44, "onset_above_band_gap_eV": 0.1, "onset_of_direct_absorption_at_10_per_μm_eV": 3.44, "direct_absorption_at_589_nm_per_μm": 0, "efficiency_of_an_ideal_solar_cell_0.5_μm_thick_by_direct_absorption_percent": 1.5}, "ground_state": {"method": "r²SCAN+rVV10", "program": "dft", "energy_above_hull_meV_per_atom": 208, "magnetic_order": "none"}, "notes_on_the_results": {"notes": ["Every transition is moved up by 0.76 eV, which makes the least direct gap 3.44 eV, as in HSE06. The band gap in HSE06 is 3.33 eV, and without phonons nothing is absorbed between the two.", "The transition across r²SCAN+rVV10's least direct gap, at a point near k = (−0.05, 0.24, 0.17), is allowed: its Kane energy 2|p|²/m is 1.29 eV, as a mean over polarisations.", "Some polarisation reaches 1 per μm at 3.44 eV, and at 4.04 eV all of them do, a spread of 0.60 eV. The first polarisation lies at 42° from b and the last at 23° from c, 89° apart.", "Up to 10 eV, the mean ε₂, smoothed by 0.1 eV, has 5 peaks, of which the lowest in energy and the most prominent are 4.0 at 3.5 eV, 2.9 at 4.2 eV, 2.2 at 6.7 eV and 3.1 at 8.9 eV.", "The remaining notes are on the crystal's structure and ground state.", "Its volume ends 5% smaller than in the measured structure from which it began. The calculation leaves out thermal and zero-point expansion."]}, "run_times": {"this_property": ["HSE06 single point with band energies (77 atoms, 12 k-points, bands at 9 k-points): 53 s on 32 vCPUs (AMD EPYC).", "r²SCAN+rVV10 single point with independent-particle optics (77 atoms, 3×3×3 k-mesh, 324 bands, k·p interpolation between the k-points): 69 s on 16 vCPUs (AMD EPYC).", "r²SCAN+rVV10 single point with independent-particle optics (77 atoms, 3×3×3 k-mesh, 1 k-point for the optics, 115 empty bands): 62 s on 16 vCPUs (AMD EPYC).", "Together these used 63 vCPU-minutes."]}}